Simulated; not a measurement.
{"formula": "CsTaV2O8", "space_group": "P2_1/m", "property": "band gap under pressure", "method": {"name": "r²SCAN, from cells of slightly less and more volume with the shape and atoms relaxed, at 0 K", "program": "dft", "known_error": "In our tests of r²SCAN on nine mostly stiff crystals without moments, the gap's dE/d ln V was on average 1.0 eV from the measured one and its dE/dP 7 meV per GPa, though a soft crystal's error per GPa can be many times that."}, "notes": ["The slopes leave out spin–orbit coupling, which can change them.", "The remaining notes are on the crystal's structure and ground state.", "In a chromate or an alkali metal's vanadate, the gap in r²SCAN can be too wide, as four were by 15 to 23% in our tests."], "caution": "Some of these results are doubtful; see the notes after them.", "structure": {"cell": {"a": 9.092, "b": 5.637, "c": 16.68, "beta": 105.85}, "sites": [["Cs", "2e", 0.0072, 0.25, 0.1092], ["Cs", "2e", 0.4666, 0.25, 0.3813], ["Ta", "2e", 0.5759, 0.25, 0.153], ["Ta", "2e", 0.9095, 0.25, 0.3487], ["V", "2e", 0.2084, 0.25, 0.5406], ["V", "2e", 0.292, 0.25, 0.9453], ["V", "2e", 0.6594, 0.25, 0.8387], ["V", "2e", 0.8921, 0.25, 0.7057], ["O", "2e", 0.1125, 0.25, 0.4364], ["O", "2e", 0.1185, 0.25, 0.9533], ["O", "2e", 0.3905, 0.25, 0.5494], ["O", "2e", 0.4188, 0.25, 0.0424], ["O", "2e", 0.7304, 0.25, 0.9378], ["O", "2e", 0.7216, 0.25, 0.2608], ["O", "2e", 0.7541, 0.25, 0.6219], ["O", "2e", 0.8168, 0.25, 0.7937], ["O", "4f", -0.0006, 0.0055, 0.2895], ["O", "4f", 0.1639, 0.5039, 0.5894], ["O", "4f", 0.3142, 0.5018, 0.888], ["O", "4f", 0.448, 0.0057, 0.1911]], "relaxed_in": "r²SCAN", "starting_structure": "a calculated one from the Materials Project"}, "values": {"gap_slope_with_pressure_meV_per_GPa": null, "gap_slope_with_log_volume_eV": null, "least_direct_gap_slope_with_log_volume_eV": null, "hydrostatic_bulk_modulus_GPa": null}, "ground_state": {"method": "r²SCAN", "program": "dft", "energy_above_hull_meV_per_atom": 5, "band_gap_eV": 3.13, "band_gap_with_spin_orbit_eV": 3.12, "magnetic_order": "none"}, "notes_on_the_results": {"notes": ["Under pressure the structure rearranges, with atoms moving by up to 0.13 Å, so the numbers that follow may be far off, and don't count as results. With 2% less and more volume (steps of 0.02 in ln V), and the shape and atoms relaxed, the pressure changes by +0.82 and −0.70 GPa, which is a bulk modulus of 38.0 GPa. Each 1% of volume changes a by 0.54%, b by 0.06% and c by 0.39%, and the angles too. The r²SCAN gap changes by +39 meV when squeezed and by −40 meV when stretched, so dE/d ln V is −1.96 eV and dE/dP is 51.5 meV per GPa. The least direct gap changes by +40 meV when squeezed and by −45 meV when stretched, so its dE/d ln V is −2.12 eV and its dE/dP is 55.8 meV per GPa.", "Its elastic constants didn't settle whether the structure is mechanically stable, and these results are for it with its symmetry kept.", "The remaining notes are on the crystal's structure and ground state.", "The crystal lies 5 meV per atom above another structure of this formula, one from Alexandria in space group P-3m1."]}, "run_times": {"this_property": ["r²SCAN relaxation in a fixed cell, 7 runs (48 atoms, 60 k-points): from 62 s (6 steps) to 3.4 min (8 steps) on 16 vCPUs (Intel Xeon), summing to 15 min.", "r²SCAN single point with band energies, 3 runs (48 atoms, 12 k-points): from 31 s (bands at 34 k-points) to 37 s (bands at 29 k-points) on 16 vCPUs (Intel Xeon), summing to 1.7 min.", "Together these used 4.6 vCPU-hours."]}}